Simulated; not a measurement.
{"series": "One layer on GaSe-type Ga₂SSe (S–Ga–Ga–Se from the bottom), parallel, on a common lattice", "what_changes": "the upper layer", "about": "These values are gathered from the members' own records, and the series may have further members that aren't given here. A pair of members is compared in the methods that have both. The methods disagree on it if two put it in opposite orders, each by more than any stated margin, and it's otherwise too close to tell if one is within that margin. Signs are counted likewise. A percentage is null where the mean size is within the margin. Agreement between methods doesn't show that they're right.", "quantities": [{"quantity": "the size of the change in the potential's step between the two hollow stackings, in mV", "methods_and_checks": ["Plane-wave PAW DFT in VASP, for free-standing layers with static nuclei, each in its method's own structure. Any values in HSE06 or the RPA are instead single points on the r²SCAN+rVV10 structures. Each layer's type of structure is assumed, and it may never have been made in that form. r²SCAN+rVV10's steps are 10% off measured ones in bilayers and 20% in thicker stacks, for BN and dichalcogenides. It puts MoS₂'s above those of WS₂, MoSe₂ and WSe₂, where the one study of all four puts it lowest. Barriers, binding energies and gaps weren't checked against measurements, and the one wall's width that was is 51% too large. "], "members": [{"member": "GaSe-type Ga₂SSe (Se–Ga–Ga–S from the bottom)", "r²SCAN+rVV10": 34.1, "LDA": 57.4, "HSE06-D3(BJ)": 31.5}, {"member": "GaSe-type Ga₂SSe (S–Ga–Ga–Se from the bottom)", "r²SCAN+rVV10": 23.2, "LDA": 48.9, "HSE06-D3(BJ)": 17.7}], "agreement": {"margin": 1.0, "all methods": {"on_each_member's_sign": {"agree": 2, "disagree": 0}, "on_each_pair's_order": {"agree": 1, "disagree": 0}}, "LDA against r²SCAN+rVV10": {"on_each_member's_sign": {"agree": 2, "disagree": 0}, "on_each_pair's_order": {"agree": 1, "disagree": 0}, "mean_difference": 24.5, "mean_absolute_difference_as_percent_of_the_mean_size": 85.5, "mean_absolute_difference_in_changes_between_members_as_percent_of_their_mean_size": 22.0}, "HSE06-D3(BJ) against r²SCAN+rVV10": {"on_each_member's_sign": {"agree": 2, "disagree": 0}, "on_each_pair's_order": {"agree": 1, "disagree": 0}, "mean_difference": -4.05, "mean_absolute_difference_as_percent_of_the_mean_size": 14.1, "mean_absolute_difference_in_changes_between_members_as_percent_of_their_mean_size": 26.6}}}, {"quantity": "the barrier to sliding out of the lower hollow, in meV per cell"}, {"quantity": "the binding energy, in meV/Å²"}, {"quantity": "the spacing in the lower hollow, in Å", "methods_and_checks": ["Plane-wave PAW DFT in VASP, for free-standing layers with static nuclei, each in its method's own structure. Any values in HSE06 or the RPA are instead single points on the r²SCAN+rVV10 structures. Each layer's type of structure is assumed, and it may never have been made in that form. r²SCAN+rVV10's steps are 10% off measured ones in bilayers and 20% in thicker stacks, for BN and dichalcogenides. It puts MoS₂'s above those of WS₂, MoSe₂ and WSe₂, where the one study of all four puts it lowest. Barriers, binding energies and gaps weren't checked against measurements, and the one wall's width that was is 51% too large. "], "members": [{"member": "GaSe-type Ga₂SSe (Se–Ga–Ga–S from the bottom)", "r²SCAN+rVV10": 3.341, "LDA": 3.138}, {"member": "GaSe-type Ga₂SSe (S–Ga–Ga–Se from the bottom)", "r²SCAN+rVV10": 3.249, "LDA": 3.042}], "agreement": {"margin": 0.005, "all methods": {"on_each_member's_sign": {"agree": 2, "disagree": 0}, "on_each_pair's_order": {"agree": 1, "disagree": 0}}, "LDA against r²SCAN+rVV10": {"on_each_member's_sign": {"agree": 2, "disagree": 0}, "on_each_pair's_order": {"agree": 1, "disagree": 0}, "mean_difference": -0.205, "mean_absolute_difference_as_percent_of_the_mean_size": 6.2, "mean_absolute_difference_in_changes_between_members_as_percent_of_their_mean_size": 4.3}}}, {"quantity": "the gap in the hollow that is lower in r²SCAN+rVV10, in eV", "methods_and_checks": ["Plane-wave PAW DFT in VASP, for free-standing layers with static nuclei, each in its method's own structure. Any values in HSE06 or the RPA are instead single points on the r²SCAN+rVV10 structures. Each layer's type of structure is assumed, and it may never have been made in that form. r²SCAN+rVV10's steps are 10% off measured ones in bilayers and 20% in thicker stacks, for BN and dichalcogenides. It puts MoS₂'s above those of WS₂, MoSe₂ and WSe₂, where the one study of all four puts it lowest. Barriers, binding energies and gaps weren't checked against measurements, and the one wall's width that was is 51% too large. "], "members": [{"member": "GaSe-type Ga₂SSe (Se–Ga–Ga–S from the bottom)", "r²SCAN+rVV10": 2.222, "LDA": 1.776, "HSE06": 2.673}, {"member": "GaSe-type Ga₂SSe (S–Ga–Ga–Se from the bottom)", "r²SCAN+rVV10": 2.121, "LDA": 1.687, "HSE06": 2.587}], "agreement": {"margin": 0.02, "all methods": {"on_each_member's_sign": {"agree": 2, "disagree": 0}, "on_each_pair's_order": {"agree": 1, "disagree": 0}}, "LDA against r²SCAN+rVV10": {"on_each_member's_sign": {"agree": 2, "disagree": 0}, "on_each_pair's_order": {"agree": 1, "disagree": 0}, "mean_difference": -0.44, "mean_absolute_difference_as_percent_of_the_mean_size": 20.3, "mean_absolute_difference_in_changes_between_members_as_percent_of_their_mean_size": 11.9}, "HSE06 against r²SCAN+rVV10": {"on_each_member's_sign": {"agree": 2, "disagree": 0}, "on_each_pair's_order": {"agree": 1, "disagree": 0}, "mean_difference": 0.459, "mean_absolute_difference_as_percent_of_the_mean_size": 21.1, "mean_absolute_difference_in_changes_between_members_as_percent_of_their_mean_size": 14.9}}}]}